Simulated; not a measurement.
{"material": "amorphous Si₅₅K₂₃Mg₂₂ oxide", "nominal_atomic_percent": {"K": 9.45, "Mg": 9.03, "O": 58.93, "Si": 22.59}, "how_its_cells_were_made": "The learned potential PET-MAD-S 1.6 cooled 6 melts of about 101 atoms (starting temperature 3800 to 4300 K) at 84 to 94 K/ps, with its pressure corrected to DFT's, to 45% of their starting temperature, and then to 300 K in a few ps. VASP, in r²SCAN+rVV10 without spin, then relaxed each glass's atoms and volume at 0 K. Springs kept the hot anions from pairing. So fast a quench leaves more disorder than a real glass has, and the composition may really crystallise or unmix.", "cell": "Number 1 of 6. One cell's values scatter about the glass's.", "atoms_in_the_cell": {"K": 10, "Mg": 9, "O": 60, "Si": 23}, "structure": {"method": "A learned potential's quench, last relaxed in r²SCAN+rVV10 by our DFT code.", "cubic_cell_side_angstrom": 11.505, "positions_angstrom": {"K": [[3.56, 2.9, 2.53], [4.21, 0.27, 10.53], [3.18, 7.21, 10.79], [1.26, 5.83, 2.61], [0.84, 4.66, 6.02], [7.7, 2.08, 1.09], [9.51, 6.45, 7.84], [5.32, 10.16, 4.41], [10.31, 2.34, 9.75], [8.32, 3.71, 5.57]], "Mg": [[1.21, 11.0, 11.24], [8.13, 9.35, 6.73], [4.74, 3.5, 10.27], [6.15, 6.57, 8.1], [7.02, 1.77, 8.16], [8.57, 9.49, 3.81], [11.06, 2.92, 1.84], [1.69, 10.34, 3.39], [4.38, 6.61, 2.89]], "O": [[2.69, 9.8, 0.05], [1.39, 1.72, 5.61], [9.73, 7.74, 3.31], [6.38, 8.74, 7.42], [8.98, 10.6, 10.14], [6.16, 2.8, 6.64], [3.87, 1.48, 6.5], [10.09, 1.18, 1.95], [9.99, 5.29, 2.55], [4.09, 9.89, 7.99], [11.38, 7.85, 1.2], [1.75, 3.93, 10.13], [5.11, 9.67, 0.84], [9.73, 3.64, 0.59], [3.41, 10.44, 2.65], [11.19, 4.7, 8.57], [7.67, 1.41, 9.95], [8.82, 10.73, 5.42], [7.85, 6.02, 4.0], [0.74, 8.69, 3.55], [1.29, 3.35, 1.15], [7.06, 11.17, 0.26], [0.68, 10.89, 1.55], [7.11, 6.06, 6.52], [10.99, 11.22, 6.87], [4.26, 6.41, 7.01], [10.09, 10.0, 2.58], [7.36, 8.59, 0.11], [3.58, 3.89, 7.2], [3.43, 8.46, 5.8], [3.51, 2.57, 11.43], [8.62, 1.01, 7.37], [5.37, 8.34, 9.79], [7.67, 5.22, 1.43], [1.76, 0.46, 7.91], [6.11, 3.82, 11.49], [9.65, 6.24, 0.06], [10.18, 1.63, 5.38], [4.7, 5.24, 9.19], [5.01, 2.21, 8.8], [1.49, 9.42, 7.51], [2.73, 10.87, 5.77], [5.45, 7.13, 4.69], [9.54, 9.13, 7.99], [6.4, 10.74, 9.18], [7.14, 9.81, 2.57], [7.43, 6.8, 9.54], [3.44, 7.88, 1.84], [5.76, 6.53, 0.16], [7.73, 8.33, 5.15], [0.62, 6.33, 10.59], [0.24, 0.24, 3.83], [10.22, 5.78, 5.17], [10.47, 8.37, 10.33], [5.1, 5.03, 2.16], [11.47, 10.51, 9.38], [3.14, 6.12, 4.48], [2.13, 5.81, 8.45], [1.2, 1.37, 10.81], [0.18, 3.01, 3.72]], "Si": [[6.7, 9.77, 1.05], [1.91, 2.74, 11.3], [3.61, 5.28, 8.04], [9.23, 5.05, 1.09], [10.93, 11.43, 2.36], [7.06, 6.87, 5.16], [4.7, 2.66, 7.28], [9.49, 6.18, 3.85], [6.13, 5.09, 0.93], [2.42, 0.84, 6.46], [10.02, 9.6, 9.41], [0.92, 5.13, 9.44], [4.0, 6.96, 5.5], [0.09, 1.71, 4.59], [2.96, 9.6, 6.83], [6.59, 7.51, 10.68], [7.56, 11.37, 10.23], [9.58, 0.37, 6.28], [0.61, 10.77, 7.9], [5.58, 9.43, 8.59], [10.91, 7.18, 11.29], [3.57, 9.44, 1.38], [10.98, 8.56, 2.63]]}}, "density": {"method": "The volume that VASP's r²SCAN+rVV10 gave after the learned potential's quench.", "known_error": "It was 4% from the measured density (root mean square) in 45 oxide glasses and dense films.", "g_per_cm3": 2.42}, "thermal_conductivity": {"method": "Calculated by the harmonic theory of Allen and Feldman, in r²SCAN+rVV10 without spin, by our plane-wave PAW DFT code. That relaxed the cell's atoms again at its volume, to 0.003 eV/Å, and found its force constants by perturbation theory, at 500 eV and Γ. They were interpolated to 4×4×4 wavevectors, with the long-ranged forces of the Born charges. A mode's diffusivity sums its couplings to the others by the heat flux, and we gave that sum's delta function a Gaussian's standard deviation of 1.3 meV, which is four spacings of the lower half of the modes. The modes have Bose–Einstein statistics, and the structure is frozen at every temperature. Anharmonicity, the long free paths of sound waves, any electrons' heat and a film's interfaces are left out.", "known_error": "It usually reads low, and it failed its check on films. For about 55 bulk oxide glasses at room temperature, it gave a median 0.8 of the measured value, and 0.65 to 1.1 for eight in ten. About a quarter of those were measured as diffusivities, which we multiplied by our own heat capacities. For 19 oxide and nitride films the median was 0.8 too, but that range was 0.5 to 1.6, and it predicted the changes between one laboratory's films no better than assuming none. In–Zn and In–Ga–Zn oxides read 0.45 to 0.75, and no oxide of Hf or Zr could be checked. Other temperatures are nearly unchecked, and the cold values can be much lower still, as Si₃N₄'s was at 100 K.", "at_300_k_w_per_m_k": 0.735, "along_x_y_and_z_at_300_k_w_per_m_k": [0.803, 0.705, 0.699], "by_temperature_w_per_m_k": {"100 K": 0.402, "150 K": 0.536, "200 K": 0.626, "250 K": 0.689, "300 K": 0.735, "400 K": 0.797, "500 K": 0.835, "600 K": 0.859}}, "dielectric_response": {"method": "Perturbation theory in r²SCAN+rVV10 by our DFT code, on a shifted 2×2×2 mesh, with the ions' part from the harmonic modes at Γ. One soft mode can dominate that part in a cell.", "known_error": "These weren't themselves checked against measurements. In 356 oxide cells both constants were a median 2% above those of a method in VASP, whose static constant erred by about 25% against measured oxides. That one was 1.6 to 1.8 times too high for five of nine films with much La or Zr, and only 0.4 to 0.6 of the four highest measured constants, those of Nb₂O₅, SrTa₂O₆, LaLuO₃ and a bismuth borate.", "electronic_dielectric_constant": 2.29, "static_dielectric_constant": 6.52, "mean_born_charges_e": {"K": 1.17, "Mg": 1.91, "O": -1.64, "Si": 3.01}}, "run_times": ["r²SCAN+rVV10 relaxation, perturbation theory with a field and Allen–Feldman sums in our DFT code (102 atoms): 527 s on 16 vCPUs (AMD EPYC)."]}